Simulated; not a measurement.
{"material": "Si₀.₀₃₁₂₅Ge₀.₉₆₈₇₅/Si₀.₅Ge₀.₅ on Si₀.₅Ge₀.₅(001)", "family": "junctions of silicon, germanium and tin", "design": {"substrate": "Si0.5Ge0.5", "face": "001", "first": "Si0.03125Ge0.96875", "second": "Si0.5Ge0.5"}, "junction": "Si₀.₀₃₁₂₅Ge₀.₉₆₈₇₅/Si₀.₅Ge₀.₅ on Si₀.₅Ge₀.₅(001)", "substrate": "Si0.5Ge0.5", "face": "001", "method": "VASP. Each layer is strained to the substrate's lattice and relaxed in r²SCAN+rVV10. Its band edges are HSE06's, plus the shift that spin–orbit coupling gives the valence edge in r²SCAN. A superlattice of the two, relaxed in r²SCAN, lines them up. An alloy's conduction edge is the centre of its lowest unfolded valley. Its valence edge comes from the centre of its cell's three top levels, split again by the standard three-band formula, with its parents' calculated splitting under this strain and the cell's own strength of spin–orbit coupling.", "check_against_measurements": {"summary": "Against 19 measured junctions on (001), the barrier for holes missed by 0.10 eV on average, which passed narrowly. Most were measured by only one laboratory each, 17 have pure silicon as one side, and only three differ in tin, by up to 10%. The four barriers for electrons all join silicon to alloys with at most 35% germanium, so those in germanium-rich or tin alloys are unchecked, as are junctions of germanium with its tin alloys, the (110) face and the gaps.", "properties": {"barrier for holes": {"bar": "met", "least_change_taken_as_resolved": "0.2 eV"}, "barrier for electrons": {"bar": "missed, with only four measured junctions against the six needed, though those were 0.05 eV off on average", "least_change_taken_as_resolved": "0.2 eV"}}}, "limits": "The atoms are at rest and the interfaces abrupt. Each layer is taken as coherent and uniform, whether or not it could be grown so. This method's gaps are mostly too small, by up to about 0.3 eV in cubic III–V compounds, 0.5 in cubic II–VI ones and 0.9 in ZnO, so it can close a narrow gap that is really open. Against the centre of the top levels in cells of 256 atoms, in r²SCAN without spin–orbit coupling, an alloy's valence edge was mostly within 0.04 eV, but up to 0.12 too low in alloys of very unlike anions, whose highest, partly localised level lay up to 0.18 above it. The small cell also mixes the valleys, so the conduction edge can lie 0.3 eV above the cell's lowest level, and is then uncertain by about 0.1.", "definition": "A barrier is the step in energy that a carrier meets in passing from the first layer into the second, as the mean of the superlattice's two interfaces. For electrons it is the second layer's conduction edge less the first's, and for holes the first layer's valence edge less the second's.", "barriers_eV": {"HSE06": {"electrons": -0.243, "holes": 0.457}, "HSE06 with spin–orbit coupling": {"electrons": -0.243, "holes": 0.493}}, "alignment_as_calculated": "of type II, with electrons in the second layer and holes in the first, whose edges lie 0.48 eV apart", "first_layer": {"material": "Si0.03125Ge0.96875", "cell": "one special quasirandom structure of 32 atoms", "unstrained_a_by_Vegards_law_A": 5.643, "mean_strain_in_plane_percent": -1.81, "strain_along_growth_axis_percent": 1.3, "mean_tensile_stress_in_plane_GPa": -2.8, "mean_bond_lengths_A": {"Ge–Ge": 2.427, "Si–Ge": 2.389}, "band_gap_eV": {"HSE06": 0.813, "HSE06 with spin–orbit coupling": 0.719}, "HSE06_valleys_above_conduction_edge_eV": {"L": [0.0, 0.0, 0.0, 0.0], "Δ": [0.01, 0.01, 0.31], "X": [0.2, 0.2, 0.45], "Γ": [0.32]}, "splitting_of_top_two_valence_bands_from_its_parents_under_this_strain_eV": 0.118, "small_cells_own_highest_level_above_the_valence_edge_eV": -0.002, "structure_before_relaxing": {"cell_A": [[7.836, 0.0, 0.0], [0.0, 7.836, 0.0], [0.0, 0.0, 11.481]], "symbols": ["Si", "Ge", "Ge", "Ge", "Ge", "Ge", "Ge", "Ge", "Ge", "Ge", "Ge", "Ge", "Ge", "Ge", "Ge", "Ge", "Ge", "Ge", "Ge", "Ge", "Ge", "Ge", "Ge", "Ge", "Ge", "Ge", "Ge", "Ge", "Ge", "Ge", "Ge", "Ge"], "positions_A": [[0.0, 0.0, 0.718], [1.959, 0.0, 2.153], [1.959, 1.959, 3.588], [0.0, 1.959, 5.023], [0.0, 0.0, 6.458], [1.959, 0.0, 7.893], [1.959, 1.959, 9.328], [0.0, 1.959, 10.764], [0.0, 3.918, 0.718], [1.959, 3.918, 2.153], [1.959, 5.877, 3.588], [0.0, 5.877, 5.023], [0.0, 3.918, 6.458], [1.959, 3.918, 7.893], [1.959, 5.877, 9.328], [0.0, 5.877, 10.764], [3.918, 0.0, 0.718], [5.877, 0.0, 2.153], [5.877, 1.959, 3.588], [3.918, 1.959, 5.023], [3.918, 0.0, 6.458], [5.877, 0.0, 7.893], [5.877, 1.959, 9.328], [3.918, 1.959, 10.764], [3.918, 3.918, 0.718], [5.877, 3.918, 2.153], [5.877, 5.877, 3.588], [3.918, 5.877, 5.023], [3.918, 3.918, 6.458], [5.877, 3.918, 7.893], [5.877, 5.877, 9.328], [3.918, 5.877, 10.764]]}, "structure_after_relaxing": {"cell_A": [[7.836, 0.0, 0.0], [0.0, 7.836, 0.0], [0.0, 0.0, 11.433]], "symbols": ["Si", "Ge", "Ge", "Ge", "Ge", "Ge", "Ge", "Ge", "Ge", "Ge", "Ge", "Ge", "Ge", "Ge", "Ge", "Ge", "Ge", "Ge", "Ge", "Ge", "Ge", "Ge", "Ge", "Ge", "Ge", "Ge", "Ge", "Ge", "Ge", "Ge", "Ge", "Ge"], "positions_A": [[0.0, -0.0, 0.715], [1.932, -0.0, 2.12], [1.955, 1.954, 3.566], [-0.0, 1.959, 5.001], [-0.0, -0.0, 6.431], [1.959, 0.0, 7.861], [1.954, 1.955, 9.296], [0.0, 1.932, 10.742], [-0.0, 3.918, 0.714], [1.959, 3.918, 2.144], [1.955, 5.882, 3.566], [0.0, 5.877, 5.001], [0.0, 3.918, 6.43], [1.955, 3.918, 7.866], [1.954, 5.881, 9.296], [-0.0, 5.905, 10.742], [3.918, 0.0, 0.715], [5.905, -0.0, 2.12], [5.881, 1.954, 3.566], [3.918, 1.955, 4.996], [3.918, 0.0, 6.431], [5.877, 0.0, 7.861], [5.882, 1.955, 9.296], [3.918, 1.959, 10.718], [3.918, 3.918, 0.715], [5.878, 3.918, 2.144], [5.881, 5.882, 3.566], [3.918, 5.881, 4.996], [3.918, 3.918, 6.431], [5.881, 3.918, 7.866], [5.882, 5.881, 9.296], [3.918, 5.878, 10.718]]}}, "second_layer": {"material": "Si0.5Ge0.5", "cell": "one special quasirandom structure of 32 atoms", "unstrained_a_by_Vegards_law_A": 5.541, "mean_strain_in_plane_percent": 0.0, "strain_along_growth_axis_percent": -0.26, "mean_tensile_stress_in_plane_GPa": 0.2, "mean_bond_lengths_A": {"Ge–Ge": 2.439, "Si–Ge": 2.396, "Si–Si": 2.359}, "band_gap_eV": {"HSE06": 1.027, "HSE06 with spin–orbit coupling": 0.968}, "HSE06_valleys_above_conduction_edge_eV": {"Δ": [0.06, 0.06, 0.0], "X": [0.2, 0.2, 0.13], "L": [0.46, 0.46, 0.46, 0.46], "Γ": [1.49]}, "splitting_of_top_two_valence_bands_from_its_parents_under_this_strain_eV": 0.0, "small_cells_own_highest_level_above_the_valence_edge_eV": 0.003, "structure_before_relaxing": {"cell_A": [[7.836, 0.0, 0.0], [0.0, 7.836, 0.0], [0.0, 0.0, 11.082]], "symbols": ["Ge", "Si", "Ge", "Ge", "Ge", "Ge", "Si", "Ge", "Si", "Si", "Si", "Ge", "Si", "Ge", "Ge", "Ge", "Ge", "Si", "Si", "Si", "Ge", "Ge", "Ge", "Si", "Si", "Si", "Ge", "Si", "Si", "Ge", "Si", "Si"], "positions_A": [[0.0, 0.0, 0.693], [1.959, 0.0, 2.078], [1.959, 1.959, 3.463], [0.0, 1.959, 4.848], [0.0, 0.0, 6.234], [1.959, 0.0, 7.619], [1.959, 1.959, 9.004], [0.0, 1.959, 10.389], [0.0, 3.918, 0.693], [1.959, 3.918, 2.078], [1.959, 5.877, 3.463], [0.0, 5.877, 4.848], [0.0, 3.918, 6.234], [1.959, 3.918, 7.619], [1.959, 5.877, 9.004], [0.0, 5.877, 10.389], [3.918, 0.0, 0.693], [5.877, 0.0, 2.078], [5.877, 1.959, 3.463], [3.918, 1.959, 4.848], [3.918, 0.0, 6.234], [5.877, 0.0, 7.619], [5.877, 1.959, 9.004], [3.918, 1.959, 10.389], [3.918, 3.918, 0.693], [5.877, 3.918, 2.078], [5.877, 5.877, 3.463], [3.918, 5.877, 4.848], [3.918, 3.918, 6.234], [5.877, 3.918, 7.619], [5.877, 5.877, 9.004], [3.918, 5.877, 10.389]]}, "structure_after_relaxing": {"cell_A": [[7.836, 0.0, 0.0], [0.0, 7.836, 0.0], [0.0, 0.0, 11.053]], "symbols": ["Ge", "Si", "Ge", "Ge", "Ge", "Ge", "Si", "Ge", "Si", "Si", "Si", "Ge", "Si", "Ge", "Ge", "Ge", "Ge", "Si", "Si", "Si", "Ge", "Ge", "Ge", "Si", "Si", "Si", "Ge", "Si", "Si", "Ge", "Si", "Si"], "positions_A": [[0.0, -0.0, 0.748], [1.976, -0.028, 2.099], [1.989, 1.974, 3.428], [-0.031, 1.99, 4.814], [-0.0, 0.0, 6.221], [1.977, 0.031, 7.628], [1.989, 1.977, 9.006], [0.031, 1.989, 10.385], [0.0, 3.918, 0.743], [1.973, 3.946, 2.046], [1.99, 5.862, 3.428], [0.031, 5.846, 4.814], [-0.0, 3.918, 6.218], [1.974, 3.888, 7.569], [1.989, 5.86, 9.006], [-0.031, 5.847, 10.385], [3.918, 0.0, 0.689], [5.86, 0.028, 2.099], [5.847, 1.974, 3.428], [3.946, 1.989, 4.813], [3.918, -0.0, 6.162], [5.859, -0.031, 7.628], [5.848, 1.976, 9.006], [3.89, 1.989, 10.383], [3.918, 3.918, 0.689], [5.863, 3.89, 2.046], [5.847, 5.862, 3.428], [3.89, 5.847, 4.813], [3.918, 3.918, 6.164], [5.862, 3.948, 7.569], [5.847, 5.859, 9.006], [3.946, 5.847, 10.383]]}}, "superlattice_before_relaxing": {"cell_A": [[7.836, 0.0, 0.0], [0.0, 7.836, 0.0], [0.0, 0.0, 33.728]], "symbols": ["Si", "Ge", "Ge", "Ge", "Ge", "Ge", "Ge", "Ge", "Ge", "Ge", "Ge", "Ge", "Ge", "Ge", "Ge", "Ge", "Ge", "Ge", "Ge", "Ge", "Ge", "Ge", "Ge", "Ge", "Ge", "Ge", "Ge", "Ge", "Ge", "Ge", "Ge", "Ge", "Si", "Ge", "Ge", "Ge", "Ge", "Ge", "Ge", "Ge", "Ge", "Ge", "Ge", "Ge", "Ge", "Ge", "Ge", "Ge", "Ge", "Si", "Ge", "Ge", "Ge", "Ge", "Si", "Ge", "Si", "Si", "Si", "Ge", "Si", "Ge", "Ge", "Ge", "Ge", "Si", "Si", "Si", "Ge", "Ge", "Ge", "Si", "Si", "Si", "Ge", "Si", "Si", "Ge", "Si", "Si", "Ge", "Si", "Ge", "Ge", "Si", "Si", "Si", "Ge", "Ge", "Si", "Si", "Si", "Si", "Si", "Ge", "Si"], "positions_A": [[0.0, 0.0, 0.715], [1.932, 0.0, 2.12], [1.955, 1.954, 3.566], [0.0, 1.959, 5.001], [0.0, 0.0, 6.431], [1.959, 0.0, 7.861], [1.954, 1.955, 9.296], [0.0, 1.932, 10.742], [0.0, 3.918, 0.714], [1.959, 3.918, 2.144], [1.955, 5.882, 3.566], [0.0, 5.877, 5.001], [0.0, 3.918, 6.43], [1.955, 3.918, 7.866], [1.954, 5.881, 9.296], [0.0, 5.905, 10.742], [3.918, 0.0, 0.715], [5.905, 0.0, 2.12], [5.881, 1.954, 3.566], [3.918, 1.955, 4.996], [3.918, 0.0, 6.431], [5.877, 0.0, 7.861], [5.882, 1.955, 9.296], [3.918, 1.959, 10.718], [3.918, 3.918, 0.715], [5.878, 3.918, 2.144], [5.881, 5.882, 3.566], [3.918, 5.881, 4.996], [3.918, 3.918, 6.431], [5.881, 3.918, 7.866], [5.882, 5.881, 9.296], [3.918, 5.878, 10.718], [0.0, 0.0, 12.147], [1.932, 0.0, 13.553], [1.955, 1.954, 14.999], [0.0, 1.959, 16.434], [0.0, 3.918, 12.147], [1.959, 3.918, 13.577], [1.955, 5.882, 14.999], [0.0, 5.877, 16.434], [3.918, 0.0, 12.148], [5.905, 0.0, 13.553], [5.881, 1.954, 14.999], [3.918, 1.955, 16.429], [3.918, 3.918, 12.147], [5.878, 3.918, 13.577], [5.881, 5.882, 14.999], [3.918, 5.881, 16.429], [0.0, 7.836, 17.897], [1.976, 7.808, 19.248], [1.989, 1.974, 20.577], [7.806, 1.99, 21.963], [7.836, 0.0, 23.37], [1.977, 0.031, 24.777], [1.989, 1.977, 26.155], [0.031, 1.989, 27.534], [0.0, 3.918, 17.892], [1.973, 3.946, 19.195], [1.99, 5.862, 20.577], [0.031, 5.846, 21.964], [0.0, 3.918, 23.367], [1.974, 3.888, 24.718], [1.989, 5.86, 26.156], [7.805, 5.847, 27.534], [3.918, 0.0, 17.838], [5.86, 0.028, 19.248], [5.847, 1.974, 20.577], [3.946, 1.989, 21.962], [3.918, 0.0, 23.311], [5.859, 7.806, 24.777], [5.848, 1.976, 26.156], [3.89, 1.989, 27.532], [3.918, 3.918, 17.838], [5.863, 3.89, 19.195], [5.847, 5.862, 20.577], [3.89, 5.847, 21.962], [3.918, 3.918, 23.313], [5.862, 3.948, 24.718], [5.847, 5.859, 26.155], [3.946, 5.847, 27.532], [0.0, 7.836, 28.95], [1.976, 7.808, 30.301], [1.989, 1.974, 31.63], [7.806, 1.99, 33.016], [0.0, 3.918, 28.944], [1.973, 3.946, 30.248], [1.99, 5.862, 31.63], [0.031, 5.846, 33.016], [3.918, 0.0, 28.891], [5.86, 0.028, 30.301], [5.847, 1.974, 31.63], [3.946, 1.989, 33.015], [3.918, 3.918, 28.891], [5.863, 3.89, 30.248], [5.847, 5.862, 31.63], [3.89, 5.847, 33.015]]}, "superlattice_after_relaxing": {"cell_A": [[7.836, 0.0, 0.0], [0.0, 7.836, 0.0], [0.0, 0.0, 33.728]], "symbols": ["Si", "Ge", "Ge", "Ge", "Ge", "Ge", "Ge", "Ge", "Ge", "Ge", "Ge", "Ge", "Ge", "Ge", "Ge", "Ge", "Ge", "Ge", "Ge", "Ge", "Ge", "Ge", "Ge", "Ge", "Ge", "Ge", "Ge", "Ge", "Ge", "Ge", "Ge", "Ge", "Si", "Ge", "Ge", "Ge", "Ge", "Ge", "Ge", "Ge", "Ge", "Ge", "Ge", "Ge", "Ge", "Ge", "Ge", "Ge", "Ge", "Si", "Ge", "Ge", "Ge", "Ge", "Si", "Ge", "Si", "Si", "Si", "Ge", "Si", "Ge", "Ge", "Ge", "Ge", "Si", "Si", "Si", "Ge", "Ge", "Ge", "Si", "Si", "Si", "Ge", "Si", "Si", "Ge", "Si", "Si", "Ge", "Si", "Ge", "Ge", "Si", "Si", "Si", "Ge", "Ge", "Si", "Si", "Si", "Si", "Si", "Ge", "Si"], "positions_A": [[0.0, -0.0, 0.704], [1.941, 0.006, 2.096], [1.962, 1.952, 3.555], [-0.003, 1.958, 4.982], [-0.0, 0.0, 6.419], [1.957, 0.001, 7.856], [1.953, 1.954, 9.296], [0.0, 1.93, 10.746], [-0.0, 3.918, 0.715], [1.969, 3.912, 2.127], [1.961, 5.884, 3.543], [0.003, 5.878, 4.982], [-0.0, 3.918, 6.418], [1.953, 3.918, 7.863], [1.953, 5.883, 9.296], [-0.0, 5.907, 10.746], [3.918, 0.0, 0.661], [5.895, -0.006, 2.096], [5.875, 1.952, 3.543], [3.921, 1.953, 4.988], [3.918, 0.0, 6.427], [5.879, -0.001, 7.856], [5.883, 1.954, 9.296], [3.918, 1.957, 10.723], [3.918, 3.918, 0.671], [5.867, 3.924, 2.127], [5.875, 5.884, 3.555], [3.915, 5.883, 4.988], [3.918, 3.918, 6.426], [5.883, 3.919, 7.863], [5.883, 5.882, 9.296], [3.919, 5.88, 10.723], [0.0, -0.0, 12.158], [1.928, -0.003, 13.572], [1.95, 1.96, 15.01], [0.006, 1.983, 16.465], [0.0, 3.918, 12.15], [1.956, 3.921, 13.583], [1.95, 5.876, 15.02], [-0.006, 5.853, 16.465], [3.918, 0.0, 12.163], [5.908, 0.003, 13.572], [5.886, 1.96, 15.02], [3.912, 1.976, 16.44], [3.918, 3.918, 12.154], [5.88, 3.916, 13.583], [5.886, 5.876, 15.01], [3.924, 5.86, 16.44], [-0.0, 7.836, 17.887], [1.968, 7.814, 19.251], [1.985, 1.977, 20.578], [7.803, 1.992, 21.965], [7.836, -0.0, 23.371], [1.978, 0.032, 24.781], [1.991, 1.98, 26.16], [0.032, 1.993, 27.539], [-0.0, 3.918, 17.867], [1.97, 3.941, 19.183], [1.986, 5.859, 20.568], [0.034, 5.844, 21.965], [0.0, 3.918, 23.369], [1.975, 3.887, 24.718], [1.99, 5.858, 26.16], [7.804, 5.843, 27.539], [3.918, -0.0, 17.866], [5.868, 0.022, 19.251], [5.85, 1.977, 20.568], [3.948, 1.99, 21.954], [3.918, -0.0, 23.307], [5.858, 7.805, 24.781], [5.846, 1.978, 26.16], [3.89, 1.994, 27.54], [3.918, 3.918, 17.836], [5.867, 3.896, 19.183], [5.851, 5.859, 20.578], [3.888, 5.846, 21.954], [3.918, 3.918, 23.309], [5.861, 3.95, 24.718], [5.845, 5.857, 26.16], [3.946, 5.842, 27.54], [-0.0, 7.836, 28.949], [1.978, 7.806, 30.295], [1.987, 1.961, 31.632], [7.811, 1.936, 33.03], [0.0, 3.918, 28.957], [1.969, 3.948, 30.268], [1.987, 5.875, 31.642], [0.025, 5.901, 33.03], [3.918, -0.0, 28.888], [5.858, 0.03, 30.295], [5.849, 1.962, 31.642], [3.94, 1.963, 33.016], [3.918, 3.918, 28.911], [5.867, 3.888, 30.268], [5.849, 5.875, 31.632], [3.896, 5.873, 33.016]]}, "run_times": ["r²SCAN+rVV10 relaxation of a strained layer in VASP, 2 runs (32 atoms): 937 to 2,463 s each on 16 vCPUs (AMD EPYC).", "r²SCAN and HSE06 levels of a strained layer in VASP, 2 runs (32 atoms): 923 to 4,696 s each on 16 vCPUs (AMD EPYC).", "r²SCAN levels of a strained layer, without and with spin–orbit coupling, in VASP, 2 runs (32 atoms): 814 to 1,229 s each on 16 vCPUs (AMD EPYC).", "r²SCAN relaxation of the superlattice in VASP (96 atoms): 1,493 s on 60 vCPUs (Intel Xeon)."]}